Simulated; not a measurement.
{"formula": "FrNiCl3", "space_group": "P6_3/mmc", "property": "electric field gradients and quadrupole couplings", "method": {"name": "r²SCAN+U+rVV10 (U = 2.4 eV on Ni)", "program": "our DFT code", "known_error": "In our tests on 74 crystals, none a known magnet or with a U, 83 quadrupole couplings lay typically 10% from the measured ones, but small ones can be far off, and in four salts with nearly degenerate d orbitals Fe's Mössbauer splittings were mostly 1.6 to 3 times too large."}, "notes": ["The gradients are for atoms at rest. Vzz is the tensor's principal value of largest size. A coupling is the size of eQVzz/h, for the isotope's tabulated quadrupole moment Q (Stone, IAEA, INDC(NDS)-0833, 2021).", "The gradient at Ni is less sure than the known error says. In our repeats of gradients over 0.3 × 10²¹ V/m² that passed our other checks, our DFT code's and VASP's sizes differed by over a quarter at 17 of 48 sites of Ni and 12 of 44 of Ir, against 4% of all others.", "We haven't compared a gradient at Fr with measurement, so the known error doesn't cover it.", "The gradients are those of the magnetic state, whose order, uneven filling of the orbitals or slight distortion can give a site a gradient or an asymmetry that the structure's symmetry forbids. Where it makes a site's atoms differ, the largest is given. An NQR line leaves out the hyperfine field of that order, which would split it.", "The values leave out spin–orbit coupling.", "The remaining notes are on the crystal's structure and ground state.", "Nearly all the compounds of Fr from which the hull is built are copies of like elements' compounds, so a missing competing phase is likelier than usual.", "In our tests on five chlorides and bromides, the gap in r²SCAN with a U was up to 1.5 eV too narrow.", "r²SCAN+U+rVV10 can choose the wrong magnetic order, or give one to a crystal that really has none."], "structure": {"cell": {"a": 7.231, "c": 5.932}, "sites": [["Fr", "2c", "1/3", "2/3", 0.25], ["Ni", "2a", 0, 0, 0], ["Cl", "6h", 0.8476, 0.6952, 0.25]], "relaxed_in": "r²SCAN+U+rVV10 (U = 2.4 eV on Ni)", "starting_structure": "a guess, made by putting other elements into another crystal's structure, with its cell estimated from like compounds, by learned potentials and a fit to DFT's volumes"}, "values": {"sites": {"Fr": {"Vzz_1e21_V_per_m2": 9.53, "asymmetry": 0.0}, "Ni": {"Vzz_1e21_V_per_m2": 0.186, "asymmetry": 0.01, "isotope": "61Ni", "quadrupole_coupling_size_MHz": 0.727, "highest_NQR_line_MHz": 0.364}, "Cl": {"Vzz_1e21_V_per_m2": -8.57, "asymmetry": 0.44, "Vzz_axis": "at right angles to c", "isotope": "35Cl", "quadrupole_coupling_size_MHz": 16.9, "highest_NQR_line_MHz": 8.74}}}, "ground_state": {"method": "r²SCAN+U+rVV10", "program": "our DFT code", "energy_above_hull_meV_per_atom": 0, "magnetic_order": "antiferromagnetic"}, "notes_on_the_results": {"notes": ["By Löwdin's projections, Cl's p orbital along the axis of Vzz holds 1.96 electrons, and the two across it 1.84 each on average. These counts move charge from anions to cations, so they compare only between sites with like neighbours, and to about 0.03 electron. In our tests an imbalance of under 0.2 electron followed the gradient poorly."]}, "run_times": {"this_property": ["Our DFT code, r²SCAN+U+rVV10 single point with electric field gradients (20 atoms, 126 k-points, spin-polarised): 39 s on 16 vCPUs (Intel Xeon).", "Our DFT code, r²SCAN+U+rVV10 single point (20 atoms, 126 k-points, spin-polarised): 29 s on 16 vCPUs (AMD EPYC).", "Together these used 18 vCPU-minutes."]}}